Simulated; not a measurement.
{"material": "amorphous Al₇₉La₁₄B₇ oxynitride with 10% N", "family": "silicate glasses and oxynitrides", "design": {"base": "Al", "second": "La", "second_percent": 14, "third": "B", "third_percent": 7, "fourth": null, "fourth_percent": 0, "nitrogen": 10}, "nominal_atomic_percent": {"Al": 32.53, "B": 2.88, "La": 5.76, "N": 5.88, "O": 52.94}, "method": "One cell of this glass, which learned potentials quenched from the melt and DFT then relaxed. One cell's values scatter about the glass's. Springs kept the hot anions from pairing. So fast a quench leaves more disorder than a real glass has, and the composition may really crystallise or unmix. VASP then calculated the cells in r²SCAN+rVV10 at one k-point, without spin. A learned potential proposes how the ions follow a strain or a field, and directions in which it slides are pinned. That can leave one cell's modulus a fifth too high. The moduli are Voigt's averages, an upper bound. Neighbours are counted within 1.32 times the cation's usual distance to its three nearest anions, and their means are over the cations. The mean bond length averages each kind of bond's median. The formation energy is from the elements' crystals and molecules, with no correction. The electrons' responses are plain r²SCAN's. The spectrum is of independent electrons on a finer mesh, with the empty bands raised by HSE06's shift. Tauc's line is fitted where α is 30,000 to 200,000 per cm, and no gap is given where it ends well below the cells' lowest transitions. The index is at 633 nm, from ε∞ in a finite field, with that spectrum's dispersion.", "check_against_measurements": {"summary": "Against measurements on dense films and bulk glasses of oxides and oxynitrides, this method's mean error, and its root-mean-square error in a change, were: density 1% low and 5% (45 cases); Young's modulus 18% low and 21% (29 cases); index 1% high and 3% (34 cases); dielectric constant κ 3% low and 37% (76 cases); Tauc gap 13% low and 23% (31 cases, and 1 with no value). Over amorphous materials of all sorts, they were 1% high and 2% for 50 bond lengths, and 1% high and 13% for 53 coordination numbers. No formation energy or thermal conductivity was compared.", "properties": {"density": {"bar": "met", "least_change_taken_as_resolved": "12%"}, "Young's modulus": {"bar": "missed, with an error in a change of 21% (23% among films), against a bar of 11% and 64% for predicting no change", "least_change_taken_as_resolved": "26%"}, "refractive index": {"bar": "missed, with an error in a change of 4.1% among films, against a bar of 3.5% and 19% for predicting no change", "least_change_taken_as_resolved": "7%"}, "dielectric constant κ": {"bar": "missed, with an error in a change of 37% (45% among films), against a bar of 15% and 90% for predicting no change", "least_change_taken_as_resolved": "45%"}, "Tauc gap": {"bar": "missed, with an error in a change of 23%, against a bar of 9% and 39% for predicting no change", "least_change_taken_as_resolved": "26%"}, "mean bond length": {"bar": "missed, with an error in a change of 2.7% among films, against a bar of 2% and 22% for predicting no change", "least_change_taken_as_resolved": "4%"}, "mean coordination number": {"bar": "missed, with an error in a change of 13% (15% among films), against a bar of 10% and 69% for predicting no change", "least_change_taken_as_resolved": "17%"}}}, "caution": "Some of these results are doubtful; see the notes after them.", "atoms_in_the_cell": {"Al": 34, "B": 3, "La": 5, "N": 6, "O": 54}, "density_g_per_cm3": 3.672, "youngs_modulus_gpa": 144.112, "mean_coordination": 4.833, "mean_bond_length_angstrom": 1.948, "formation_energy_ev_per_atom": -3.06, "bulk_modulus_gpa": 129.076, "shear_modulus_gpa": 54.841, "failures": [], "structure_from_the_learned_potential": {"cubic_cell_side_angstrom": 10.543, "positions_angstrom": {"Al": [[0.871, 5.135, 3.908], [1.222, 4.249, 6.655], [1.03, 0.939, 6.765], [0.948, 4.293, 0.862], [5.465, 8.026, 4.672], [4.083, 4.023, 1.451], [0.535, 2.671, 8.816], [2.684, 5.04, 9.33], [0.922, 9.46, 4.054], [4.22, 9.725, 2.249], [9.501, 0.73, 4.426], [1.558, 8.72, 0.978], [4.473, 3.924, 6.957], [2.617, 6.943, 5.545], [3.499, 4.089, 4.404], [6.313, 5.06, 5.093], [3.49, 1.13, 7.98], [7.494, 4.937, 7.815], [8.742, 9.765, 7.248], [3.337, 8.961, 9.54], [0.052, 6.782, 1.902], [3.398, 10.06, 5.082], [6.16, 6.428, 2.165], [3.319, 6.714, 2.656], [7.036, 3.99, 0.502], [9.407, 1.817, 0.228], [5.108, 6.691, 7.74], [9.741, 9.927, 1.886], [6.446, 1.574, 1.452], [10.168, 6.634, 7.108], [7.668, 1.822, 8.517], [9.151, 3.576, 6.174], [8.353, 8.605, 4.755], [10.387, 9.858, 9.303]], "B": [[7.651, 7.511, 6.843], [7.241, 8.825, 2.056], [1.195, 7.505, 9.264]], "La": [[8.794, 3.648, 3.136], [1.777, 1.676, 2.18], [6.428, 1.37, 5.352], [8.45, 6.887, 10.142], [6.329, 9.665, 9.775]], "N": [[6.703, 7.87, 1.146], [2.646, 5.734, 4.089], [9.036, 7.944, 6.477], [7.109, 6.922, 8.008], [2.677, 4.163, 0.367], [1.415, 8.911, 9.614]], "O": [[9.768, 9.111, 3.7], [1.329, 4.259, 8.458], [7.349, 5.205, 1.729], [5.938, 5.105, 6.844], [3.461, 3.185, 2.917], [7.65, 3.125, 7.298], [10.406, 10.39, 7.567], [7.094, 8.644, 3.449], [9.849, 1.128, 2.71], [6.852, 1.882, 3.176], [2.167, 8.633, 4.99], [3.31, 9.13, 0.827], [8.368, 10.281, 5.413], [1.801, 1.465, 8.475], [3.263, 0.171, 3.429], [0.143, 4.242, 5.202], [1.803, 7.173, 1.868], [5.108, 3.753, 5.036], [4.713, 2.288, 7.494], [9.358, 2.033, 9.031], [10.182, 0.234, 0.289], [0.391, 2.758, 0.183], [0.0, 7.08, 8.764], [4.61, 7.943, 8.898], [2.238, 6.715, 9.555], [10.172, 6.259, 3.464], [5.376, 0.171, 1.434], [6.889, 7.876, 5.743], [0.769, 3.876, 2.611], [5.917, 6.314, 3.952], [7.948, 4.579, 5.06], [7.977, 9.911, 1.607], [8.75, 9.19, 9.069], [5.095, 9.757, 5.185], [1.267, 6.223, 6.483], [7.342, 0.328, 7.631], [4.532, 5.737, 1.786], [4.101, 10.464, 9.034], [10.146, 8.258, 1.095], [5.555, 3.166, 0.983], [0.642, 0.444, 4.984], [7.367, 4.698, 9.542], [10.282, 5.546, 0.71], [1.129, 9.846, 2.309], [9.272, 5.09, 7.31], [4.295, 8.148, 3.166], [4.288, 7.18, 6.093], [8.861, 2.207, 5.06], [0.227, 2.622, 6.947], [2.836, 3.805, 6.057], [6.951, 1.365, 10.095], [2.79, 0.476, 6.424], [8.206, 2.768, 1.055], [4.033, 5.177, 8.218]]}}, "structure_relaxed_by_dft": {"cubic_cell_side_angstrom": 10.544, "positions_angstrom": {"Al": [[0.869, 5.152, 3.919], [1.222, 4.249, 6.658], [1.032, 0.947, 6.765], [0.951, 4.296, 0.864], [5.479, 8.034, 4.669], [4.079, 4.022, 1.446], [0.53, 2.68, 8.821], [2.686, 5.045, 9.322], [0.932, 9.477, 4.05], [4.213, 9.717, 2.25], [9.5, 0.722, 4.419], [1.554, 8.723, 0.973], [4.48, 3.913, 6.95], [2.618, 6.949, 5.552], [3.499, 4.094, 4.401], [6.316, 5.05, 5.086], [3.491, 1.125, 7.988], [7.492, 4.93, 7.807], [8.746, 9.77, 7.243], [3.334, 8.927, 9.542], [0.051, 6.787, 1.903], [3.4, 10.059, 5.092], [6.166, 6.426, 2.17], [3.321, 6.716, 2.649], [7.029, 3.98, 0.502], [9.416, 1.819, 0.242], [5.115, 6.679, 7.733], [9.739, 9.934, 1.884], [6.446, 1.566, 1.458], [10.17, 6.626, 7.107], [7.666, 1.827, 8.52], [9.159, 3.57, 6.173], [8.353, 8.61, 4.758], [10.379, 9.857, 9.301]], "B": [[7.657, 7.51, 6.843], [7.239, 8.832, 2.056], [1.192, 7.508, 9.257]], "La": [[8.804, 3.641, 3.134], [1.767, 1.672, 2.19], [6.44, 1.375, 5.363], [8.449, 6.869, 10.146], [6.32, 9.675, 9.765]], "N": [[6.716, 7.868, 1.151], [2.648, 5.746, 4.093], [9.047, 7.944, 6.473], [7.113, 6.908, 8.001], [2.678, 4.176, 0.361], [1.406, 8.912, 9.615]], "O": [[9.764, 9.153, 3.704], [1.323, 4.266, 8.458], [7.348, 5.196, 1.726], [5.941, 5.094, 6.835], [3.455, 3.185, 2.917], [7.651, 3.116, 7.291], [10.409, 10.395, 7.569], [7.086, 8.655, 3.458], [9.856, 1.14, 2.7], [6.858, 1.876, 3.179], [2.164, 8.637, 4.995], [3.312, 9.117, 0.826], [8.371, 10.285, 5.422], [1.805, 1.478, 8.479], [3.244, 0.157, 3.434], [0.145, 4.249, 5.206], [1.804, 7.175, 1.861], [5.106, 3.747, 5.033], [4.721, 2.276, 7.497], [9.352, 2.045, 9.043], [10.179, 0.231, 0.284], [0.393, 2.762, 0.187], [10.536, 7.073, 8.767], [4.625, 7.928, 8.898], [2.254, 6.727, 9.521], [10.171, 6.277, 3.469], [5.374, 0.163, 1.446], [6.888, 7.902, 5.753], [0.771, 3.893, 2.619], [5.929, 6.317, 3.96], [7.951, 4.569, 5.059], [7.975, 9.926, 1.61], [8.744, 9.185, 9.062], [5.099, 9.767, 5.183], [1.27, 6.227, 6.484], [7.348, 0.331, 7.638], [4.537, 5.732, 1.796], [4.081, 10.447, 9.045], [10.14, 8.264, 1.097], [5.549, 3.158, 0.986], [0.647, 0.458, 4.983], [7.356, 4.681, 9.536], [10.282, 5.547, 0.711], [1.124, 9.845, 2.3], [9.269, 5.085, 7.306], [4.298, 8.145, 3.168], [4.291, 7.184, 6.095], [8.87, 2.203, 5.056], [0.222, 2.624, 6.95], [2.837, 3.804, 6.054], [6.933, 1.37, 10.091], [2.79, 0.478, 6.431], [8.196, 2.758, 1.053], [4.035, 5.165, 8.207]]}}, "notes_on_the_results": {"known_limit": "Over the 6 cells of amorphous Al₇₉La₁₄B₇ oxynitride with 10% N, 2 of the 18 B atoms have only two neighbours. The learned potential's fast quench often leaves such atoms, so boron's coordination here, and the properties that depend on it, needn't be a real glass's."}, "run_times": ["melt and quench on the learned potential PET-MAD-S 1.6, 6 runs (102 atoms): 3,158 to 4,599 s each on 4 vCPUs (AMD EPYC, Intel Xeon).", "r²SCAN+rVV10 relaxation in VASP, 6 runs (102 atoms): 250 to 447 s each on 16 vCPUs (AMD EPYC, Intel Xeon).", "r²SCAN response to a field in VASP, 4 runs (102 atoms): 740 to 1,216 s each on 16 vCPUs (Intel Xeon).", "r²SCAN+rVV10 force constants in VASP, 4 runs (102 atoms): 528 to 970 s each on 16 vCPUs (AMD EPYC, Intel Xeon).", "r²SCAN+rVV10 elastic constants in VASP, 6 runs (102 atoms): 748 to 1,933 s each on 16 vCPUs (AMD EPYC, Intel Xeon).", "HSE06 levels in VASP, 4 runs (102 atoms): 116 to 225 s each on 16 vCPUs (AMD EPYC, Intel Xeon).", "r²SCAN optical spectrum in VASP, 4 runs (102 atoms): 489 to 826 s each on 16 vCPUs (AMD EPYC, Intel Xeon)."]}